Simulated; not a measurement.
{"formula": "Bi2NiTeO8", "space_group": "Cmmm", "property": "Bader charges", "method": {"name": "r²SCAN+U (U = 2.4 eV on Ni), with Bader's analysis of the density", "program": "our DFT code", "known_error": "In our tests on over 100 crystals, our DFT code's and VASP's mean charges of an element differed by 0.01 e in the median, and by about 0.3 e at most, in perchlorates, where our DFT code's match a calculation with all the electrons."}, "notes": ["Sites are numbered by element in the order of the structure's list, and are given only where an element's atoms differ by 0.05 e or more.", "A Bader charge is not an oxidation state: in a salt it's usually smaller, and in an alloy it also counts how the atoms share the space.", "Our own script averages the atoms' charges, and gives any maximum of the density on a bond between two like atoms of a non-metal or metalloid to those atoms.", "Electrons between the atoms, as in an electride, count as an atom's unless the density has a maximum there.", "The values leave out spin–orbit coupling.", "The remaining notes are on the crystal's structure and ground state.", "r²SCAN+U can choose the wrong magnetic order, or give one to a crystal that really has none."], "caution": "The crystal's structure or ground state is in some doubt; see the notes after the results.", "values": {"mean_charges_e": {"Bi": 2.31, "Ni": 1.39, "Te": 3.37, "O": -1.17}, "charges_of_unlike_sites_e": {"O1": -1.12, "O2": -1.19, "O3": -1.19}, "mean_basin_volumes_Å3": {"Bi": 14.9, "Ni": 10.3, "Te": 9.0, "O": 13.7}}, "structure": {"cell": {"a": 6.802, "b": 6.958, "c": 6.695}, "sites": [["Bi", "4k", 0, 0, 0.2434], ["Ni", "2b", 0.5, 0, 0], ["Te", "2c", 0.5, 0, 0.5], ["O", "4g", 0.2067, 0, 0], ["O", "4h", 0.2146, 0, 0.5], ["O", "8n", 0, 0.3202, 0.2769]], "relaxed_in": "r²SCAN+U (U = 2.4 eV on Ni)", "starting_structure": "a calculated one from the Alexandria database"}, "ground_state": {"method": "r²SCAN+U", "program": "our DFT code", "energy_above_hull_meV_per_atom": 118, "magnetic_order": "antiferromagnetic", "kind_of_order_is_decided_in_this_method": false}, "notes_on_the_results": {"notes": ["The remaining notes are on the crystal's structure and ground state.", "The magnetic order is undecided, since the lowest states are too close to rank with confidence.", "The crystal comes out as a metal with its U, which suits insulators: a U favours moments, and an order of charges or orbitals that would open a gap can be missed."]}, "run_times": {"this_property": ["Our DFT code, r²SCAN+U single point with Bader charges (24 atoms, 288 k-points, spin-polarised): 78 s on 16 vCPUs (AMD EPYC)."]}}